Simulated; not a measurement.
{"formula": "CoZnSb6", "space_group": "C2/m", "property": "plasma frequency and Fermi velocity", "method": {"name": "r²SCAN+rVV10", "program": "The DFT code and BoltzTraP2 26.3.1", "known_error": "In our tests on 28 metals, its plasma frequencies missed the measured ones by 13% in the median and were mostly too high, most of all in the magnets Fe and FeSn, at 1.7 and 2.6 times the measured."}, "notes": ["BoltzTraP2 interpolated the bands from 1062 irreducible k-points. The sums over the Fermi surface are at 300 K, without spin–orbit coupling. The plasma frequency is Drude's, unscreened. All electrons are taken to have one mean free path λ, which isn't calculated. Correlations that make electrons heavier are left out.", "The remaining notes are on the crystal's structure and ground state.", "r²SCAN puts the magnetic metals Cr, Fe and Co too low in energy beside many of their compounds, so one that has been made can seem unstable, most of all where that element is among its competing phases."], "values": {"plasma_frequency_eV": 2.61, "rms_fermi_velocity_1e5_m_per_s": 4.25, "resistivity_times_mean_free_path_1e-16_ohm_m2": 33.0, "lowest_plasma_frequency_eV": 1.97, "highest_plasma_frequency_eV": 3.21, "resistivity_times_mean_free_path_along_best_axis_1e-16_ohm_m2": 22.5, "resistivity_times_mean_free_path_along_worst_axis_1e-16_ohm_m2": 49.6}, "structure": {"cell": {"a": 13.14, "b": 9.211, "c": 9.377, "beta": 134.29}, "sites": [["Co", "4e", 0.25, 0.25, 0], ["Zn", "4f", 0.25, 0.25, 0.5], ["Sb", "4i", 0.1483, 0, 0.2924], ["Sb", "4i", 0.1574, 0, 0.9861], ["Sb", "8j", 0.0163, 0.3408, 0.6697], ["Sb", "8j", 0.156, 0.3436, 0.1418]], "relaxed_in": "r²SCAN+rVV10", "starting_structure": "a calculated one from the Alexandria database"}, "ground_state": {"method": "r²SCAN+rVV10", "program": "dft", "energy_above_hull_meV_per_atom": 111, "magnetic_order": "none"}, "notes_on_the_results": {"notes": ["The plasma frequency is 3.21 eV along b, 2.50 at 5° from c and 1.97 at 5° from the normal to the bc plane, with a root mean square of 2.61. On their own k-mesh, these sums have 0.37 states per eV and atom at the Fermi level.", "The resistivity times λ is 22.5 × 10⁻¹⁶ Ω m² along b, 38.0 at 5° from c and 49.6 at 5° from the normal to the bc plane, with a harmonic mean of 33.0."]}, "run_times": {"this_property": ["r²SCAN+rVV10 single point with band energies, 7 runs (16 atoms, 108 k-points): from 27 s (bands at 57 k-points) to 3.1 min (bands at 1,062 k-points) on 16 vCPUs (Intel Xeon), summing to 8.4 min.", "BoltzTraP2, band interpolation and Boltzmann transport, 4 runs (16 atoms, 6 bands): from 3 s (57 irreducible k-points) to 7 s (1,062 irreducible k-points) on 4 vCPUs (Intel Xeon), summing to 19 s.", "Together these used 2.3 vCPU-hours."]}}